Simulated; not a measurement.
{"formula": "Mg3Sn(CO3)4", "space_group": "R32", "property": "Mössbauer parameters", "of": {"nucleus": "119Sn"}, "method": {"name": "r²SCAN", "program": "dft", "known_error": "In our tests its isomer shifts missed 27 measured ones by 0.12 mm/s on average, and its splittings were typically a quarter off, and too large for tin(II)."}, "notes": ["The parameters are for atoms at rest. Velocities are for the γ ray of 23.87 keV. The splitting has the sign of eQVzz, for the excited level's tabulated quadrupole moment Q of −132 mb (Stone, IAEA, INDC(NDS)-0833, 2021).", "The isomer shift is against CaSnO₃ or SnO₂, from the density at the nucleus by a straight line that is fitted to the measured shifts of 27 sites. How well it ranks similar crystals hasn't been tested.", "Spin–orbit coupling is left out, which can move the gradients at and beside Sn. In our tests it moved some heavy elements' by next to nothing, and Bi's in Bi₂Se₃ by over half.", "The remaining notes are on the crystal's structure and ground state.", "The gap in r²SCAN is typically 20 to 30% too narrow, by our tests.", "With spin–orbit coupling a gap in r²SCAN is usually too narrow, so it needn't be nearer the real one than the gap without."], "values": {"sites": {"Sn": {"isomer_shift_mm_per_s": 4.62, "quadrupole_splitting_mm_per_s": 0.35, "Vzz_1e21_V_per_m2": -4.18, "asymmetry": 0, "Vzz_axis": "along c"}}}, "structure": {"cell": {"a": 9.58, "c": 7.885}, "sites": [["Mg", "9d", 0.5465, 0, 0], ["Sn", "3a", 0, 0, 0], ["C", "3b", 0, 0, 0.5], ["C", "9e", 0.4536, 0, 0.5], ["O", "9e", 0.5884, 0, 0.5], ["O", "9e", 0.8655, 0, 0.5], ["O", "18f", 0.0113, 0.2122, 0.1902]], "relaxed_in": "r²SCAN", "starting_structure": "a calculated one from the Alexandria database"}, "ground_state": {"method": "r²SCAN", "program": "dft", "energy_above_hull_meV_per_atom": 59, "magnetic_order": "none"}, "notes_on_the_results": {"notes": ["By Löwdin's projections, Sn's valence shell holds 1.95 s and 1.02 p electrons, of which the p orbital along the axis of Vzz holds 0.38 electrons, and the two across it 0.32 each on average. These counts move charge from anions to cations, so they compare only between sites with like neighbours, and to about 0.03 electron. In our tests an imbalance of under 0.2 electron followed the gradient poorly. In a few test crystals an s electron was worth about +3.6 mm/s of shift, and a p electron −0.4."]}, "run_times": {"this_property": ["r²SCAN single point with electric field gradients (20 atoms, 176 k-points): 14 s on 4 vCPUs (AMD EPYC).", "r²SCAN single point (20 atoms, 176 k-points): 25 s on 4 vCPUs (AMD EPYC).", "Together these used 2.6 vCPU-minutes."]}}